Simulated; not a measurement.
{"formula": "MgZnSe2", "space_group": "I-42d", "property": "point defect", "of": {"defect": "interstitial Mg"}, "method": {"name": "HSE06 supercell at one k-point, with the atoms held where r²SCAN+rVV10 left them after a search in PBEsol, and corrected for its size", "program": "VASP 6.6.1, with our DFT code for the band gap and the permittivities, and pydefect 0.10.1 for the correction", "known_error": "This sort of defect wasn't checked systematically, but donors' levels deeper than 0.1 eV were 0.3 eV from measured ones on average, and anion vacancies' 0.5 eV."}, "notes": ["Charges from +2 to −2 were calculated, in a supercell of 48 atoms whose images lie 10.8 Å apart. There, at one mean-value k-point, away from Γ, VASP relaxed eleven defect structures with PBEsol, and then, with r²SCAN+rVV10, the best at each charge that the defect held. A relaxation stops, often at its first step in the second functional, once it is predicted to gain under 4 meV more in the first or 8 meV in the second, and that gain is counted. One that runs out of steps may have up to 50 meV left. The size correction (after Kumagai and Oba) uses a static permittivity of 7.8 to 7.9 by axis.", "VASP then ran HSE06 on six of the defect's structures and on the perfect cell, with the atoms held. Those are the states that were stable in r²SCAN or might become so, and the hybrid hasn't tested any other charge. The valence-band top is the perfect cell's highest level, moved by r²SCAN's step from its k-point to the true top, and the gap of 3.1 eV is HSE06's by our DFT code.", "Only its likeliest places were calculated, so a lower one may have been missed. Only the nearest neighbours are listed, so longer bonds may be left out.", "The remaining notes are on the crystal's structure and ground state.", "The gap in r²SCAN+rVV10 is typically 20 to 30% too narrow, by our tests."], "caution": "Some of these results are doubtful; see the notes after them.", "structure": {"cell": {"a": 5.8, "c": 11.514}, "sites": [["Mg", "4a", 0, 0, 0], ["Zn", "4b", 0, 0, 0.5], ["Se", "8d", 0.2657, 0.25, 0.125]], "relaxed_in": "r²SCAN+rVV10", "starting_structure": "a calculated one from the Alexandria database"}, "values": {"host_band_gap_eV": 3.06, "stable_charges": null, "transition_levels": [{"charges": "+2/0", "above_valence_band_eV": null, "below_conduction_band_eV": null}]}, "ground_state": {"method": "r²SCAN+rVV10", "program": "our DFT code", "energy_above_hull_meV_per_atom": 25, "magnetic_order": "none"}, "notes_on_the_results": {"notes": ["As the Fermi level rises through the gap, the defect's charge seems to go from +2 to 0. (+2/0) isn't settled: at a charge of +1, the study in r²SCAN, with self-interaction taken out, traps its electron, and the hybrid binds it less than that study does, and by under 0.6 eV if at all, on a structure from that study. Whatever that state's energy, the charges +2 and 0 cross 2.61 eV above the valence-band top and 0.45 eV below the conduction-band bottom. The charge of 0 may not be stable at all, since the state at a charge of +1 may lie lower. No negative state was found to be stable in the gap (though the crossing (0/−1) lies only 0.49 eV inside the conduction band).", "Counting from the valence-band top, the study from r²SCAN+rVV10's energies, in the same gap, has (+2/0) at 2.48 eV.", "At a charge of +2, it has 4 Se at 2.48 to 2.51 Å. At a charge of 0, it has 3 Se at 2.52 to 2.62 Å and 1 Zn at 3.00 Å, and one Zn atom has moved 1.8 Å away from it.", "These further numbers aren't settled. A state at a charge of +1 isn't counted, since a carrier is bound less than in r²SCAN with its self-interaction taken out. If it is counted, then by HSE06's own states, at +2, +1, 0, −1 and −2, the metastable (+2/+1) lies 0.22 eV below the conduction-band bottom.", "HSE06 often makes so wide a gap too narrow, by a few tenths of an eV or, in the widest, by over 2 eV, so levels may lie further from one edge or both than is given, and one just inside the true gap may be missed.", "Another form of this crystal is 1 meV per atom lower, so this one may be unstable to a distortion that this supercell can't hold."]}, "run_times": {"this_property": ["Our DFT code, r²SCAN single point, 2 runs (8 atoms): 7 s (75 k-points) and 12 s (200 k-points) on 4 vCPUs (AMD EPYC).", "Our DFT code, r²SCAN single point with band energies, 3 runs (8 atoms): from 9 s (75 k-points, bands at 3 k-points) to 16 s (75 k-points, bands at 49 k-points) on 4 vCPUs (AMD EPYC), summing to 34 s.", "Our DFT code, HSE06 single point (8 atoms, 75 k-points): 32 s on 16 vCPUs (AMD EPYC).", "Our DFT code, r²SCAN DFPT Γ-point phonons, permittivity and Born charges with their ground state (8 atoms, 75 k-points, further k-points of its own for the field's response): 28 s on 16 vCPUs (AMD EPYC).", "pydefect, finite-size charge corrections, 21 runs: 2 to 4 s each on 4 vCPUs, summing to 68 s.", "Its runs, timed or not, include those on the perfect crystal, and the semilocal search for the defect's structures."]}}